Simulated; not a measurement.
{"material": "amorphous MgZrO₃ on GaN", "family": "amorphous insulators on GaN and silicon carbide", "design": {"channel": "GaN", "host": "Mg", "guest": "Zr", "share": 0.5, "nitrogen": 0}, "what": "one cell of amorphous MgZrO₃", "formula": "Mg22Zr22O66", "method": "Quenched from the melt with the learned potential PET-MAD, which also gave the vibrations, and relaxed with its cell in r²SCAN (our DFT code). The gap with vibrations is from one snapshot, so its difference from the gap at rest is noisy. A gap is at Γ. It passes over one filled level for every 20 anions, and up to as many empty ones that are spread over fewer than ten atoms. The optical permittivity is from r²SCAN in VASP.", "check_against_measurements": {"summary": "Barriers for holes were compared with 18 photoemission values from three groups, mostly of simple oxides on GaN. A change of insulator within one group's values was 0.63 eV off, against 1.03 eV for predicting no change, but among the metal oxides alone it was hardly better than predicting no change. Barriers for electrons failed the same check (1.6 eV off, no better than no change), and oxynitrides, the interface's own dipole and the other properties are unchecked.", "properties": {"barrier for holes": {"bar": "missed, with an error in a change of 0.63 eV, where 0.5 was allowed and predicting no change gives 1.03", "least_change_taken_as_resolved": "0.65 eV"}}, "failed": {"barrier for electrons": "an error in a change of 1.63 eV, against a bar of 0.50 and 1.60 for predicting no change"}}, "known_limit": "Against 12 measured cases on GaN and SiC, ten of this method's conduction edges were within about 0.8 eV, as often high as low. MgO's was about 3 eV too low, and that of an oxide of Al and Ti 1.5 eV too high. So a change in the barrier for electrons between insulators was no better than predicting none.", "caveats": ["By our own rule, a cell is partly crystallised if its cations' strongest Bragg peak is over half a perfect crystal's. Glassy ones have 0.15 to 0.4 of it, and some lie between.", "The hybrid's gaps of these glasses can miss those of real films by about 2 eV either way. Silica's is 9.9 eV against a measured 8.9 (Afanas'ev and Stesmans, 2000), and MgO's barriers on GaN are 2.3 eV for holes and 0.1 for electrons, against a measured 1.2 and 2.8 (Supardan and colleagues, 2019)."], "quench_ps": 14.4, "partly_crystallised": false, "density_g_cm3": 4.25, "optical_permittivity_zz": 3.647, "gap_ev": {"r2scan": 4.448, "hse06": 5.48, "dielectric_dependent_pbe0": 6.452, "dielectric_dependent_pbe0_with_vibrations": 6.066}, "cations": {"Mg": {"anions_around": 4.636, "median_bond_angstrom": 2.027}, "Zr": {"anions_around": 5.955, "median_bond_angstrom": 2.092}}, "largest_force_left_ev_angstrom": 0.028, "structure_from_learned_potential": {"lattice_angstrom": [[11.221, 0.0, 0.0], [0.0, 11.221, 0.0], [0.0, 0.0, 11.221]], "sites_fractional": [["O", 0.4023, 0.5417, 0.3988], ["O", 0.1671, 0.4984, 0.4489], ["O", 0.5008, 0.5516, 0.6342], ["Zr", 0.3449, 0.4328, 0.949], ["O", 0.9889, 0.5545, 0.09], ["Mg", 0.6905, 0.6304, 0.2387], ["O", 0.8578, 0.9383, 0.0337], ["O", 0.8844, 0.7143, 0.8921], ["O", 0.5499, 0.7828, 0.6869], ["Zr", 0.066, 0.1654, 0.2772], ["O", 0.0641, 0.9711, 0.9122], ["Mg", 0.2029, 0.1084, 0.9412], ["O", 0.4221, 0.3374, 0.2735], ["O", 0.9203, 0.4328, 0.4423], ["Mg", 0.5023, 0.2304, 0.8265], ["O", 0.7402, 0.4755, 0.6031], ["Mg", 0.8953, 0.4557, 0.2481], ["Zr", 0.8411, 0.5937, 0.4792], ["Mg", 0.9455, 0.7833, 0.3034], ["Mg", 0.7381, 0.1311, 0.1873], ["Mg", 0.6312, 0.7973, 0.5283], ["O", 0.6621, 0.6436, 0.4334], ["O", 0.9247, 0.9856, 0.6647], ["Mg", 0.8449, 0.3306, 0.5736], ["O", 0.9988, 0.3157, 0.6553], ["O", 0.3434, 0.9808, 0.6133], ["O", 0.7685, 0.1729, 0.5813], ["O", 0.7187, 0.7149, 0.0773], ["O", 0.7971, 0.7358, 0.6051], ["O", 0.1592, 0.7245, 0.9558], ["O", 0.9072, 0.0894, 0.2339], ["Mg", 0.7986, 0.2836, 0.9073], ["O", 0.5469, 0.3377, 0.5584], ["O", 0.4558, 0.1058, 0.4287], ["O", 0.5866, 0.2159, 0.1301], ["O", 0.008, 0.3255, 0.1872], ["Zr", 0.9513, 0.0972, 0.0303], ["Zr", 0.9981, 0.8247, 0.9797], ["Zr", 0.5892, 0.1657, 0.5344], ["O", 0.6841, 0.0952, 0.361], ["Zr", 0.6847, 0.8754, 0.0054], ["O", 0.5065, 0.4494, 0.0291], ["O", 0.521, 0.617, 0.1989], ["O", 0.0019, 0.695, 0.4514], ["O", 0.1729, 0.463, 0.8881], ["Zr", 0.4678, 0.0972, 0.0413], ["O", 0.8929, 0.9008, 0.4252], ["Mg", 0.1298, 0.659, 0.1256], ["Zr", 0.7784, 0.0438, 0.7259], ["O", 0.6632, 0.4159, 0.3374], ["O", 0.2471, 0.609, 0.2355], ["O", 0.2033, 0.0426, 0.341], ["O", 0.6725, 0.5825, 0.8604], ["Zr", 0.9581, 0.8315, 0.5804], ["Mg", 0.2425, 0.9725, 0.1777], ["O", 0.8154, 0.2042, 0.0543], ["Zr", 0.2759, 0.4432, 0.293], ["Mg", 0.3094, 0.1549, 0.6434], ["Mg", 0.2027, 0.9384, 0.7268], ["O", 0.0449, 0.6783, 0.6739], ["O", 0.3755, 0.2294, 0.9614], ["O", 0.5434, 0.0498, 0.8837], ["Zr", 0.8289, 0.5681, 0.9923], ["Zr", 0.5411, 0.9979, 0.3071], ["O", 0.5241, 0.8375, 0.3729], ["Zr", 0.17, 0.6626, 0.5336], ["O", 0.1215, 0.0891, 0.1161], ["O", 0.338, 0.8397, 0.7955], ["O", 0.0646, 0.2285, 0.9424], ["Zr", 0.3928, 0.7074, 0.2931], ["Mg", 0.7304, 0.7308, 0.7676], ["O", 0.2549, 0.3064, 0.5841], ["O", 0.2863, 0.7636, 0.4341], ["Mg", 0.1434, 0.6133, 0.8042], ["O", 0.4004, 0.0607, 0.2083], ["O", 0.742, 0.4785, 0.1278], ["O", 0.1952, 0.2861, 0.3437], ["Mg", 0.3509, 0.4407, 0.6415], ["Mg", 0.5475, 0.6249, 0.0136], ["Zr", 0.4849, 0.9503, 0.7226], ["Mg", 0.3368, 0.1793, 0.3273], ["Mg", 0.253, 0.9322, 0.4703], ["Mg", 0.8561, 0.0727, 0.4215], ["O", 0.1349, 0.8669, 0.581], ["O", 0.1932, 0.1096, 0.7624], ["O", 0.7222, 0.8984, 0.8265], ["Zr", 0.5751, 0.3838, 0.1794], ["Mg", 0.0356, 0.1893, 0.7683], ["O", 0.8733, 0.1409, 0.8389], ["O", 0.3242, 0.8139, 0.162], ["Zr", 0.0633, 0.3913, 0.0218], ["O", 0.6217, 0.9878, 0.1357], ["O", 0.8992, 0.4236, 0.9181], ["O", 0.5188, 0.8028, 0.9781], ["O", 0.8516, 0.6271, 0.2996], ["Mg", 0.4149, 0.6779, 0.7348], ["Zr", 0.3375, 0.8003, 0.9737], ["O", 0.6297, 0.9837, 0.6028], ["O", 0.3194, 0.9854, 0.9994], ["O", 0.4342, 0.3919, 0.7904], ["Zr", 0.6164, 0.4569, 0.7395], ["O", 0.9938, 0.1908, 0.4424], ["O", 0.6614, 0.2996, 0.8086], ["Zr", 0.0941, 0.337, 0.5077], ["Zr", 0.5622, 0.4927, 0.4631], ["O", 0.4814, 0.145, 0.6805], ["O", 0.2362, 0.4109, 0.105], ["O", 0.0357, 0.8025, 0.1555], ["O", 0.268, 0.5969, 0.6738], ["O", 0.3848, 0.6183, 0.9169]]}, "structure_after_r2scan": {"lattice_angstrom": [[11.121, 0.088, -0.026], [0.088, 11.287, -0.005], [-0.026, -0.005, 11.199]], "sites_fractional": [["O", 0.4042, 0.5448, 0.4015], ["O", 0.1699, 0.4976, 0.4528], ["O", 0.5018, 0.5493, 0.6313], ["Zr", 0.3432, 0.4325, 0.9475], ["O", 0.9939, 0.564, 0.0761], ["Mg", 0.6898, 0.6325, 0.2384], ["O", 0.8564, 0.9417, 0.0344], ["O", 0.8779, 0.7208, 0.8914], ["O", 0.5506, 0.7816, 0.6853], ["Zr", 0.066, 0.1672, 0.2782], ["O", 0.0649, 0.9711, 0.9153], ["Mg", 0.2031, 0.1096, 0.9418], ["O", 0.4281, 0.3426, 0.281], ["O", 0.9217, 0.4303, 0.4452], ["Mg", 0.5026, 0.2316, 0.8257], ["O", 0.7388, 0.4731, 0.6013], ["Mg", 0.871, 0.4391, 0.2592], ["Zr", 0.8422, 0.5917, 0.4795], ["Mg", 0.9447, 0.7784, 0.3018], ["Mg", 0.7356, 0.1291, 0.1857], ["Mg", 0.6304, 0.7939, 0.526], ["O", 0.6614, 0.6398, 0.4322], ["O", 0.9238, 0.9778, 0.6705], ["Mg", 0.8434, 0.3275, 0.5731], ["O", 0.9987, 0.3183, 0.6561], ["O", 0.3434, 0.981, 0.6149], ["O", 0.7705, 0.1693, 0.581], ["O", 0.722, 0.7172, 0.0818], ["O", 0.7967, 0.7332, 0.6036], ["O", 0.1606, 0.7269, 0.9538], ["O", 0.9069, 0.0916, 0.2352], ["Mg", 0.798, 0.2851, 0.9083], ["O", 0.5483, 0.3336, 0.5538], ["O", 0.4543, 0.1006, 0.4301], ["O", 0.5841, 0.2178, 0.1299], ["O", 0.0022, 0.3295, 0.1887], ["Zr", 0.9515, 0.0984, 0.0308], ["Zr", 0.9968, 0.8258, 0.9801], ["Zr", 0.589, 0.1613, 0.534], ["O", 0.683, 0.0932, 0.3607], ["Zr", 0.6853, 0.8746, 0.0044], ["O", 0.509, 0.4462, 0.0244], ["O", 0.5205, 0.6101, 0.1977], ["O", 0.0034, 0.6929, 0.4503], ["O", 0.1711, 0.4626, 0.8871], ["Zr", 0.4665, 0.0998, 0.0415], ["O", 0.8913, 0.8985, 0.4232], ["Mg", 0.133, 0.6607, 0.1228], ["Zr", 0.7786, 0.0448, 0.7277], ["O", 0.6785, 0.4144, 0.3339], ["O", 0.2457, 0.6116, 0.2394], ["O", 0.2028, 0.0441, 0.3425], ["O", 0.6719, 0.5833, 0.8588], ["Zr", 0.9567, 0.8289, 0.5795], ["Mg", 0.2444, 0.9743, 0.1784], ["O", 0.8136, 0.2058, 0.0553], ["Zr", 0.2761, 0.4463, 0.2961], ["Mg", 0.3091, 0.154, 0.6452], ["Mg", 0.2005, 0.9398, 0.7277], ["O", 0.0437, 0.6782, 0.6729], ["O", 0.3733, 0.232, 0.9596], ["O", 0.5422, 0.0503, 0.885], ["Zr", 0.8301, 0.5717, 0.991], ["Zr", 0.5409, 0.9964, 0.3063], ["O", 0.5275, 0.8352, 0.3688], ["Zr", 0.1722, 0.6644, 0.5333], ["O", 0.1226, 0.0923, 0.1176], ["O", 0.3391, 0.8415, 0.7963], ["O", 0.0648, 0.231, 0.9453], ["Zr", 0.394, 0.7068, 0.2947], ["Mg", 0.7271, 0.7333, 0.7658], ["O", 0.2564, 0.3052, 0.5847], ["O", 0.2892, 0.7654, 0.4353], ["Mg", 0.1438, 0.6141, 0.8049], ["O", 0.3994, 0.0644, 0.2088], ["O", 0.7394, 0.4809, 0.1228], ["O", 0.195, 0.2885, 0.3418], ["Mg", 0.3505, 0.4413, 0.6383], ["Mg", 0.547, 0.6211, 0.0109], ["Zr", 0.4872, 0.9496, 0.7247], ["Mg", 0.3386, 0.1823, 0.3291], ["Mg", 0.2531, 0.9329, 0.4717], ["Mg", 0.8575, 0.0709, 0.4197], ["O", 0.1353, 0.8644, 0.5816], ["O", 0.1917, 0.1103, 0.7632], ["O", 0.7165, 0.9009, 0.8248], ["Zr", 0.5768, 0.3863, 0.177], ["Mg", 0.0365, 0.1966, 0.7721], ["O", 0.875, 0.1422, 0.8395], ["O", 0.3254, 0.8139, 0.1623], ["Zr", 0.0612, 0.3945, 0.0245], ["O", 0.6199, 0.9876, 0.1341], ["O", 0.8968, 0.4234, 0.9196], ["O", 0.5211, 0.7986, 0.9755], ["O", 0.8526, 0.621, 0.2998], ["Mg", 0.4162, 0.678, 0.7338], ["Zr", 0.3383, 0.8013, 0.9733], ["O", 0.631, 0.9827, 0.6033], ["O", 0.3205, 0.9864, 0.0011], ["O", 0.4341, 0.3927, 0.7884], ["Zr", 0.6167, 0.4568, 0.7397], ["O", 0.9942, 0.1904, 0.4443], ["O", 0.6623, 0.2983, 0.8053], ["Zr", 0.0938, 0.3376, 0.5082], ["Zr", 0.5663, 0.487, 0.4612], ["O", 0.4825, 0.1435, 0.6815], ["O", 0.2368, 0.4142, 0.1068], ["O", 0.0356, 0.8035, 0.1555], ["O", 0.269, 0.5981, 0.6744], ["O", 0.3839, 0.6178, 0.9168]]}, "run_times": ["r²SCAN and HSE06 on the channel's crystal in our DFT code (4 atoms): 11 s on 16 vCPUs (Intel Xeon).", "melt, quench and vibrations of the glass with PET-MAD, 6 runs (110 atoms): 1,913 to 2,056 s each on 4 vCPUs (AMD EPYC).", "r²SCAN relaxation of the glass in our DFT code, 6 runs (110 atoms): 125 to 583 s each on 16 vCPUs (AMD EPYC).", "levels of the glass in our DFT code, once with HSE06 and twice with dielectric-dependent PBE0, 6 runs (110 atoms): 225 to 669 s each on 16 vCPUs (AMD EPYC).", "melt and quench of the insulator on the channel with PET-MAD, 10 runs (292 atoms): 703 to 1,787 s each on 16 vCPUs (AMD EPYC, Intel Xeon).", "r²SCAN relaxation of the stack in our DFT code, 10 runs (382 atoms): 363 to 659 s each on 16 vCPUs (AMD EPYC, Intel Xeon)."]}